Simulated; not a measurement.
{"formula": "Ba2Zn6Sn3", "space_group": "P-62m", "property": "orbital make-up of the electronic states", "method": {"name": "r²SCAN, with Löwdin's projections of the states", "program": "our DFT code", "known_error": "In our tests on 61 crystals, our DFT code and VASP agreed within 0.05 eV on a centre and 1 point on a share nine times in ten, but another choice of orbitals often changes a share by 10 to 60% of itself, and typically moves a centre by 0.1 eV, or by 0.3 for an early metal's d and 0.7 for a metal's p."}, "notes": ["Our DFT code projects the states on free atoms' orbitals, made orthogonal by Löwdin's method, and our own script averages over energy, so counts and shares are approximate.", "A shell's centre is the mean energy of the middle 80% of its filled states, over all its element's atoms, and its marks are the means around their 10% and 90% points. Its count includes its share of the bonds, so a formally empty shell has one too.", "In our tests against measurement (in arXiv:1505.05245 and arXiv:2007.11150), r²SCAN put the d states of Zn and Cd 1.6 to 3.2 eV too high.", "Energies are from the Fermi level, and states are counted down to −17 eV. A shell may have gaps between its marks, so its centre is a mean and needn't be a level. Weight in a distant band can pull a mark far out, and the centre too.", "Densities of states are of both spins, and are converged to about 5%, except beside narrow peaks and in dips. Those at the Fermi level are averaged over about 0.1 eV, so beside a steep edge they take in its tail.", "The rest of the states lies in shells that aren't named, such as most elements' outer s, or in no orbital, as between the atoms. Most metals' empty p shells aren't projected on, so their neighbours' counts and shares take in part of that weight.", "The empty d shell of Ba is projected on for the shares, and not for the counts.", "The d shell of Ba is wide enough to take in part of the neighbours' states, so its weight at the Fermi level can be too high.", "These states are calculated without spin–orbit coupling, which would split Ba 5p and Sn 5p."], "values": {"filled_shells": {"Ba 5p": {"electrons_per_atom": 6.0, "centre_eV": -13.85, "lower_mark_eV": -14.0, "upper_mark_eV": -13.3}, "Zn 3d": {"electrons_per_atom": 10.0, "centre_eV": -7.51, "lower_mark_eV": -7.9, "upper_mark_eV": -7.1}, "Sn 5s": {"electrons_per_atom": 1.7, "centre_eV": -7.62, "lower_mark_eV": -9.2, "upper_mark_eV": -3.7}, "Sn 5p": {"electrons_per_atom": 4.1, "centre_eV": -2.47, "lower_mark_eV": -5.8, "upper_mark_eV": -0.8}}, "states_at_the_fermi_level_per_eV_per_atom": 0.24, "mean_states_per_eV_per_atom_in_ranges_from_the_fermi_level": {"−1.5 to 0 eV": 0.39, "−0.3 to 0 eV": 0.21, "0 to 0.3 eV": 0.26, "0 to 1.5 eV": 0.28}, "shares_at_the_fermi_level_percent": {"Ba 5d": 43, "Sn 5p": 18, "Zn 3d": 1, "Sn 5s": 1, "the rest": 37}, "states_at_the_fermi_level_per_eV_per_atom_of_its_element": {"Ba 5d": 0.57, "Zn 3d": 0.004, "Sn 5s": 0.008, "Sn 5p": 0.16}}, "structure": {"cell": {"a": 8.236, "c": 4.602}, "sites": [["Ba", "2c", "1/3", "2/3", 0], ["Zn", "3f", 0.1752, 0, 0], ["Zn", "3g", 0.6973, 0, 0.5], ["Sn", "3g", 0.3512, 0, 0.5]], "relaxed_in": "r²SCAN", "starting_structure": "a calculated one from the Alexandria database"}, "ground_state": {"method": "r²SCAN", "program": "our DFT code", "energy_above_hull_meV_per_atom": 82, "magnetic_order": "none"}, "notes_on_the_results": {"notes": ["Within 1.5 eV of the Fermi level the density of states, per eV and atom and averaged over about 0.1 eV, is highest (0.57) at −0.90 eV. It stays above half of that from −2.28 to −0.43 eV, which reaches beyond those 1.5 eV. Within 1.5 eV of the Fermi level it is lowest (0.19) at +0.60 eV."]}, "run_times": {"this_property": ["Our DFT code, r²SCAN single point with density of states, 2 runs (11 atoms, 200 k-points, 1,134-point k-mesh for the density of states): 24 to 30 s each on 16 vCPUs (AMD EPYC).", "Of these, the runs added for the analysis of the shells (methods run: r²SCAN) used 6.4 vCPU-minutes.", "Of these, the runs added for the analysis of the Fermi level (methods run: r²SCAN) used 8.0 vCPU-minutes.", "A calculation may also rest on runs that weren't added for it."]}}